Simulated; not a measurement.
{"formula": "SrBi2S4", "space_group": "Pnma", "property": "band gap under pressure", "method": {"name": "r²SCAN+rVV10, from cells of slightly less and more volume with the shape and atoms relaxed, at 0 K", "program": "dft", "known_error": "In our tests of r²SCAN on nine mostly stiff crystals without moments, the gap's dE/d ln V was on average 1.0 eV from the measured one and its dE/dP 7 meV per GPa, though a soft crystal's error per GPa can be many times that."}, "notes": ["The slopes leave out spin–orbit coupling, which can change them.", "The remaining notes are on the crystal's structure and ground state.", "Without spin–orbit coupling, the gap in r²SCAN+rVV10 of a compound of Pb, Bi or Po can be far wider than the real one, as it is in PbTe and Bi₂Te₃.", "With spin–orbit coupling a gap in r²SCAN+rVV10 is usually too narrow, so it needn't be nearer the real one than the gap without."], "structure": {"cell": {"a": 12.122, "b": 4.042, "c": 14.677}, "sites": [["Sr", "4c", 0.2433, 0.25, 0.1624], ["Bi", "4c", 0.0702, 0.25, 0.3882], ["Bi", "4c", 0.0784, 0.25, 0.8995], ["S", "4c", 0.0869, 0.25, 0.5828], ["S", "4c", 0.2892, 0.25, 0.816], ["S", "4c", 0.3646, 0.25, 0.5325], ["S", "4c", 0.4796, 0.25, 0.2838]], "relaxed_in": "r²SCAN+rVV10", "starting_structure": "a guess, made by putting other elements into another crystal's structure, and relaxing or resizing it with learned potentials"}, "values": {"gap_slope_with_pressure_meV_per_GPa": null, "gap_slope_with_log_volume_eV": null, "least_direct_gap_slope_with_log_volume_eV": null, "hydrostatic_bulk_modulus_GPa": null}, "ground_state": {"method": "r²SCAN+rVV10", "program": "dft", "energy_above_hull_meV_per_atom": 1, "band_gap_eV": 1.84, "band_gap_with_spin_orbit_eV": 1.07, "magnetic_order": "none"}, "notes_on_the_results": {"notes": ["Under pressure the structure rearranges, with atoms moving by up to 0.14 Å, so the numbers that follow may be far off, and don't count as results. With 2% less and more volume (steps of 0.02 in ln V), and the shape and atoms relaxed, the pressure changes by +0.71 and −0.92 GPa, which is a bulk modulus of 40.7 GPa. Each 1% of volume changes a by 0.75%, b by 0.12% and c by 0.14%. The r²SCAN+rVV10 gap changes by −172 meV when squeezed and by +24 meV when stretched. Those make no single slope. The squeezed side alone gives a dE/d ln V of 8.58 eV and the stretched side 1.20, and neither counts as a result. The least direct gap changes by −101 meV when squeezed and by +61 meV when stretched. Those make no single slope. The squeezed side alone gives a dE/d ln V of 5.04 eV and the stretched side 3.06, and neither counts as a result.", "The remaining notes are on the crystal's structure and ground state.", "An estimate puts this formula's other structure higher. It rests on a stored DFT result in the DFT code's r²SCAN+D3, shifted by a fit to the scale of the DFT code's r²SCAN+rVV10. Only the shift depends on a structure that a learned potential relaxed."]}, "run_times": {"this_property": ["r²SCAN+rVV10 relaxation in a fixed cell, 8 runs (28 atoms, 81 k-points): from 29 s (3 steps) to 99 s (7 steps) on 16 vCPUs (AMD EPYC), summing to 7.0 min.", "r²SCAN+rVV10 single point with band energies, 3 runs (28 atoms, 12 k-points): from 12 s (bands at 22 k-points) to 17 s (bands at 21 k-points) on 16 vCPUs (AMD EPYC), summing to 43 s.", "Together these used 2.1 vCPU-hours."]}}